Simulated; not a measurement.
{"material": "amorphous Sc₀.₆Ti₀.₄O₁.₂₄N₀.₃₁ on GaN", "family": "amorphous insulators on GaN and silicon carbide", "design": {"channel": "GaN", "host": "Sc", "guest": "Ti", "share": 0.4, "nitrogen": 0.2}, "what": "one cell of amorphous Sc₀.₆Ti₀.₄O₁.₂₄N₀.₃₁", "formula": "Sc25Ti17N13O52", "method": "Quenched from the melt with the learned potential PET-MAD, which also gave the vibrations, and relaxed with its cell in r²SCAN (our DFT code). The gap with vibrations is from one snapshot, so its difference from the gap at rest is noisy. A gap is at Γ. It passes over one filled level for every 20 anions, and up to as many empty ones that are spread over fewer than ten atoms. The optical permittivity is from r²SCAN in VASP.", "check_against_measurements": {"summary": "Barriers for holes were compared with 18 photoemission values from three groups, mostly of simple oxides on GaN. A change of insulator within one group's values was 0.63 eV off, against 1.03 eV for predicting no change, but among the metal oxides alone it was hardly better than predicting no change. Barriers for electrons failed the same check (1.6 eV off, no better than no change), and oxynitrides, the interface's own dipole and the other properties are unchecked.", "properties": {"barrier for holes": {"bar": "missed, with an error in a change of 0.63 eV, where 0.5 was allowed and predicting no change gives 1.03", "least_change_taken_as_resolved": "0.65 eV"}}, "failed": {"barrier for electrons": "an error in a change of 1.63 eV, against a bar of 0.50 and 1.60 for predicting no change"}}, "known_limit": "Against 12 measured cases on GaN and SiC, ten of this method's conduction edges were within about 0.8 eV, as often high as low. MgO's was about 3 eV too low, and that of an oxide of Al and Ti 1.5 eV too high. So a change in the barrier for electrons between insulators was no better than predicting none.", "caveats": ["By our own rule, a cell is partly crystallised if its cations' strongest Bragg peak is over half a perfect crystal's. Glassy ones have 0.15 to 0.4 of it, and some lie between.", "The hybrid's gaps of these glasses can miss those of real films by about 2 eV either way. Silica's is 9.9 eV against a measured 8.9 (Afanas'ev and Stesmans, 2000), and MgO's barriers on GaN are 2.3 eV for holes and 0.1 for electrons, against a measured 1.2 and 2.8 (Supardan and colleagues, 2019)."], "quench_ps": 14.1, "partly_crystallised": false, "density_g_cm3": 3.727, "optical_permittivity_zz": 5.104, "gap_ev": {"r2scan": 2.879, "hse06": 3.855, "dielectric_dependent_pbe0": 4.161, "dielectric_dependent_pbe0_with_vibrations": 3.959}, "cations": {"Sc": {"anions_around": 5.92, "median_bond_angstrom": 2.144}, "Ti": {"anions_around": 5.353, "median_bond_angstrom": 1.96}}, "largest_force_left_ev_angstrom": 0.052, "structure_from_learned_potential": {"lattice_angstrom": [[10.991, 0.0, 0.0], [0.0, 10.991, 0.0], [0.0, 0.0, 10.991]], "sites_fractional": [["O", 0.1813, 0.4335, 0.7848], ["Ti", 0.3133, 0.6973, 0.5804], ["O", 0.961, 0.7087, 0.494], ["O", 0.5868, 0.0617, 0.1884], ["N", 0.4065, 0.5642, 0.6251], ["O", 0.427, 0.5034, 0.8928], ["Sc", 0.9898, 0.5347, 0.0922], ["Sc", 0.2518, 0.5844, 0.8528], ["Sc", 0.2748, 0.1544, 0.8522], ["Sc", 0.5428, 0.0172, 0.7673], ["Sc", 0.9887, 0.2235, 0.0634], ["Sc", 0.0571, 0.0306, 0.3341], ["Sc", 0.003, 0.0717, 0.7956], ["N", 0.9421, 0.957, 0.4686], ["O", 0.1025, 0.6185, 0.9687], ["O", 0.8583, 0.6309, 0.9756], ["Sc", 0.7092, 0.767, 0.9911], ["O", 0.5281, 0.823, 0.0521], ["O", 0.4161, 0.253, 0.7967], ["Ti", 0.4913, 0.147, 0.0777], ["O", 0.6009, 0.2463, 0.3451], ["O", 0.6652, 0.7094, 0.6321], ["Ti", 0.3809, 0.8892, 0.0003], ["Sc", 0.5788, 0.5685, 0.7032], ["O", 0.652, 0.6397, 0.1279], ["O", 0.5023, 0.3182, 0.0598], ["N", 0.6492, 0.9455, 0.6167], ["O", 0.9801, 0.4824, 0.6602], ["N", 0.7655, 0.8688, 0.1425], ["Ti", 0.2343, 0.9245, 0.708], ["Ti", 0.7297, 0.3031, 0.6947], ["Sc", 0.9894, 0.7492, 0.8804], ["O", 0.9086, 0.0336, 0.2197], ["Ti", 0.74, 0.8461, 0.72], ["O", 0.796, 0.2259, 0.0888], ["N", 0.6694, 0.3573, 0.875], ["N", 0.3439, 0.0841, 0.0238], ["O", 0.2375, 0.3374, 0.5646], ["Sc", 0.1496, 0.4913, 0.5968], ["O", 0.8438, 0.2993, 0.3255], ["Ti", 0.2871, 0.8736, 0.3402], ["N", 0.2489, 0.0367, 0.3645], ["Ti", 0.8713, 0.5948, 0.5997], ["Sc", 0.75, 0.1529, 0.2489], ["O", 0.9116, 0.0762, 0.9591], ["O", 0.7865, 0.5395, 0.4741], ["Ti", 0.27, 0.0813, 0.1849], ["O", 0.033, 0.8396, 0.0498], ["Sc", 0.0194, 0.3649, 0.812], ["O", 0.1, 0.2128, 0.9017], ["O", 0.9052, 0.6267, 0.2485], ["Sc", 0.7864, 0.0629, 0.5545], ["O", 0.882, 0.9728, 0.6912], ["O", 0.1968, 0.617, 0.4637], ["Ti", 0.5004, 0.3541, 0.8966], ["N", 0.3132, 0.8928, 0.1694], ["O", 0.8962, 0.7378, 0.7065], ["O", 0.4176, 0.1816, 0.5079], ["O", 0.4129, 0.5419, 0.1697], ["N", 0.1195, 0.8122, 0.3072], ["O", 0.8855, 0.2363, 0.775], ["Sc", 0.2276, 0.1641, 0.5186], ["O", 0.9225, 0.411, 0.958], ["O", 0.4807, 0.9458, 0.3745], ["O", 0.3856, 0.7329, 0.4071], ["O", 0.3959, 0.4305, 0.3869], ["O", 0.1919, 0.6672, 0.7037], ["Sc", 0.5846, 0.8773, 0.2231], ["Sc", 0.4919, 0.3816, 0.2404], ["Sc", 0.4809, 0.6304, 0.0296], ["Ti", 0.8977, 0.9373, 0.0654], ["N", 0.6736, 0.7634, 0.3568], ["O", 0.152, 0.5927, 0.2144], ["Sc", 0.712, 0.3759, 0.4329], ["Ti", 0.7671, 0.5049, 0.8958], ["O", 0.6327, 0.6154, 0.8892], ["Sc", 0.3191, 0.5781, 0.3224], ["O", 0.6673, 0.157, 0.7272], ["Sc", 0.1785, 0.7503, 0.1119], ["O", 0.0324, 0.368, 0.1748], ["O", 0.6021, 0.3938, 0.6072], ["O", 0.6387, 0.4791, 0.2984], ["Sc", 0.7505, 0.1808, 0.9223], ["Ti", 0.0049, 0.3357, 0.3395], ["O", 0.3929, 0.8399, 0.6296], ["Sc", 0.8264, 0.8834, 0.3337], ["O", 0.0898, 0.8922, 0.7939], ["N", 0.1864, 0.0857, 0.691], ["O", 0.0373, 0.4677, 0.4223], ["O", 0.1663, 0.862, 0.5605], ["O", 0.5858, 0.1012, 0.9402], ["O", 0.7949, 0.2535, 0.5506], ["O", 0.7238, 0.0251, 0.3836], ["Ti", 0.9973, 0.8558, 0.5874], ["O", 0.8455, 0.8592, 0.908], ["O", 0.7741, 0.5043, 0.7309], ["O", 0.362, 0.9734, 0.8266], ["Sc", 0.5541, 0.8225, 0.5053], ["Ti", 0.0577, 0.6595, 0.3502], ["Sc", 0.4158, 0.3737, 0.5571], ["N", 0.392, 0.196, 0.2344], ["N", 0.3202, 0.7369, 0.9714], ["O", 0.6263, 0.8711, 0.8388], ["Ti", 0.478, 0.121, 0.3622], ["O", 0.0704, 0.2004, 0.4153], ["O", 0.1133, 0.1229, 0.1614], ["Ti", 0.7261, 0.6228, 0.2763]]}, "structure_after_r2scan": {"lattice_angstrom": [[11.068, 0.365, -0.189], [0.365, 10.796, -0.05], [-0.189, -0.05, 11.021]], "sites_fractional": [["O", 0.1984, 0.3878, 0.8149], ["Ti", 0.3131, 0.6943, 0.5838], ["O", 0.9613, 0.7034, 0.4976], ["O", 0.5859, 0.0585, 0.1825], ["N", 0.4175, 0.5632, 0.6242], ["O", 0.4336, 0.4967, 0.8904], ["Sc", 0.9913, 0.54, 0.0955], ["Sc", 0.2525, 0.5627, 0.8569], ["Sc", 0.262, 0.1912, 0.8399], ["Sc", 0.5344, 0.0396, 0.7619], ["Sc", 0.9812, 0.228, 0.0618], ["Sc", 0.0567, 0.0243, 0.3415], ["Sc", 0.0021, 0.0727, 0.8004], ["N", 0.9368, 0.9564, 0.4703], ["O", 0.1003, 0.603, 0.9611], ["O", 0.8526, 0.6308, 0.9828], ["Sc", 0.7059, 0.7729, 0.9867], ["O", 0.5188, 0.8332, 0.0341], ["O", 0.4252, 0.2458, 0.7733], ["Ti", 0.4776, 0.1495, 0.0817], ["O", 0.6055, 0.2515, 0.3395], ["O", 0.6757, 0.7032, 0.6367], ["Ti", 0.3662, 0.8926, 0.99], ["Sc", 0.582, 0.5664, 0.71], ["O", 0.6411, 0.6655, 0.1391], ["O", 0.4907, 0.3224, 0.0609], ["N", 0.6418, 0.947, 0.6122], ["O", 0.9862, 0.4845, 0.6636], ["N", 0.762, 0.8752, 0.1387], ["Ti", 0.2349, 0.9302, 0.7145], ["Ti", 0.7394, 0.3026, 0.6946], ["Sc", 0.9938, 0.7502, 0.88], ["O", 0.9076, 0.0252, 0.2257], ["Ti", 0.7382, 0.8522, 0.7204], ["O", 0.7908, 0.2287, 0.0883], ["N", 0.6683, 0.3612, 0.873], ["N", 0.3318, 0.096, 0.0205], ["O", 0.2496, 0.3405, 0.5646], ["Sc", 0.143, 0.4911, 0.5812], ["O", 0.8452, 0.296, 0.3263], ["Ti", 0.2957, 0.8742, 0.333], ["N", 0.2487, 0.0341, 0.3653], ["Ti", 0.8638, 0.598, 0.6036], ["Sc", 0.7502, 0.1541, 0.2452], ["O", 0.9105, 0.0731, 0.9612], ["O", 0.7914, 0.5394, 0.4688], ["Ti", 0.2637, 0.0839, 0.1816], ["O", 0.0308, 0.8263, 0.0545], ["Sc", 0.0198, 0.3685, 0.8167], ["O", 0.0895, 0.205, 0.9081], ["O", 0.9042, 0.6377, 0.2518], ["Sc", 0.7787, 0.0622, 0.554], ["O", 0.8784, 0.9725, 0.6935], ["O", 0.1999, 0.6151, 0.4613], ["Ti", 0.5057, 0.3356, 0.8929], ["N", 0.3075, 0.8955, 0.1618], ["O", 0.9009, 0.7385, 0.7091], ["O", 0.4317, 0.1736, 0.5035], ["O", 0.4081, 0.5565, 0.1688], ["N", 0.1291, 0.8114, 0.3091], ["O", 0.8895, 0.2419, 0.7768], ["Sc", 0.238, 0.1644, 0.5159], ["O", 0.9222, 0.4066, 0.9642], ["O", 0.4826, 0.9374, 0.3635], ["O", 0.3869, 0.7296, 0.4132], ["O", 0.4039, 0.429, 0.3864], ["O", 0.1947, 0.6374, 0.7017], ["Sc", 0.5842, 0.8638, 0.2134], ["Sc", 0.4956, 0.3864, 0.2376], ["Sc", 0.4807, 0.6329, 0.025], ["Ti", 0.8947, 0.934, 0.0672], ["N", 0.6792, 0.7653, 0.3629], ["O", 0.1463, 0.5895, 0.2133], ["Sc", 0.7125, 0.378, 0.4325], ["Ti", 0.7697, 0.5016, 0.9019], ["O", 0.6306, 0.6187, 0.8937], ["Sc", 0.3198, 0.5792, 0.3241], ["O", 0.6783, 0.1558, 0.7256], ["Sc", 0.1855, 0.7435, 0.1118], ["O", 0.0266, 0.3696, 0.1785], ["O", 0.612, 0.3991, 0.6023], ["O", 0.6411, 0.4819, 0.2911], ["Sc", 0.7459, 0.1773, 0.9216], ["Ti", 0.003, 0.3337, 0.3394], ["O", 0.387, 0.8379, 0.6318], ["Sc", 0.8243, 0.8846, 0.332], ["O", 0.0961, 0.8953, 0.8042], ["N", 0.1821, 0.0943, 0.6889], ["O", 0.0396, 0.4692, 0.4191], ["O", 0.1597, 0.8541, 0.5751], ["O", 0.5731, 0.1338, 0.9336], ["O", 0.7991, 0.2492, 0.5497], ["O", 0.713, 0.0299, 0.3812], ["Ti", 0.9939, 0.8526, 0.5915], ["O", 0.8437, 0.8583, 0.9102], ["O", 0.7834, 0.4991, 0.7379], ["O", 0.3644, 0.9773, 0.8262], ["Sc", 0.5534, 0.8175, 0.5038], ["Ti", 0.0591, 0.664, 0.3505], ["Sc", 0.4264, 0.3679, 0.5583], ["N", 0.3913, 0.1921, 0.2384], ["N", 0.3124, 0.7346, 0.963], ["O", 0.629, 0.891, 0.8373], ["Ti", 0.4962, 0.1163, 0.357], ["O", 0.0748, 0.1997, 0.4218], ["O", 0.103, 0.1241, 0.1707], ["Ti", 0.7304, 0.6228, 0.283]]}, "run_times": ["r²SCAN and HSE06 on the channel's crystal in our DFT code (4 atoms): 11 s on 16 vCPUs (Intel Xeon).", "melt, quench and vibrations of the glass with PET-MAD, 6 runs (107 atoms): 1,372 to 1,463 s each on 4 vCPUs (Intel Xeon).", "r²SCAN relaxation of the glass in our DFT code, 6 runs (107 atoms): 263 to 483 s each on 16 vCPUs (AMD EPYC, Intel Xeon).", "levels of the glass in our DFT code, once with HSE06 and twice with dielectric-dependent PBE0, 6 runs (107 atoms): 441 to 778 s each on 16 vCPUs (Intel Xeon).", "melt and quench of the insulator on the channel with PET-MAD, 10 runs (291 atoms): 574 to 1,604 s each on 16 vCPUs (AMD EPYC, Intel Xeon).", "r²SCAN relaxation of the stack in our DFT code, 10 runs (381 atoms): 339 to 1,363 s each on 16 vCPUs (Intel Xeon)."]}